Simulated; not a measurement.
{"formula": "Na2LiNpI6", "space_group": "R3", "property": "relaxed structure and formation energy", "method": {"name": "r²SCAN+U (U = 1 eV on Np)", "program": "dft", "known_error": "On 18 oxides and halides of Np and Pu in our tests, each left out of the fit of its elements' energies, it missed measured formation enthalpies by 0.04 eV per atom on average, but, partly against estimated enthalpies, it put some halides 0.05 to 0.27 too low."}, "notes": ["A learned potential took the relaxation's first steps, and DFT finished it. No distortion of lower symmetry was looked for, except any that an order of spins or orbitals brings, so the crystal may be unstable against one.", "The values with spin–orbit coupling rest on a further run, with no atom moved and the spins started along c. All the others leave it out.", "The hull is built from a list of measured and predicted phases of these elements, in the same method. Most of those were relaxed by a learned potential and then loosely by DFT, which in a few left the potential's cell as it was.", "The energies of the metals with a U, and of O₂, F₂ and Cl₂, each have a shift that is fitted to measured formation enthalpies.", "In our tests on halides, partly against estimated enthalpies, the method favoured trivalent Np too much, by up to 0.25 eV per atom, which bears on the energy above the hull.", "A label such as Na1 counts that element's sites, in the structure's order.", "The formation energy is relative to bcc Na, bcc Li, Np's fitted energy and solid I₂.", "Our list of phases has no other structure of this formula, so none was compared.", "The moments on neptunium are the spins alone, without the orbital moment, which opposes the spin and is usually as large or larger. The real moments on neptunium, and their order, may be quite different, or they may vanish.", "Neptunium has no stable isotope, so this crystal is radioactive.", "The formation energy isn't corrected for spin–orbit coupling.", "In our tests on NpO₂ and PuO₂, the gap in r²SCAN+U was 0.9 to 1.4 eV too narrow (against the measured gaps in McCleskey et al., J. Appl. Phys. 113, 013515, 2013).", "r²SCAN+U can choose the wrong magnetic order, or give one to a crystal that really has none."], "caution": "Some of these results are doubtful; see the notes after them.", "structure": {"cell": {"a": 7.855, "c": 21.62}, "sites": [["Na", "3a", 0, 0, 0], ["Na", "3a", 0, 0, 0.4963], ["Li", "3a", 0, 0, 0.1931], ["Np", "3a", 0, 0, 0.6853], ["I", "9b", 0.0261, 0.6851, 0.2621], ["I", "9b", 0.0337, 0.345, 0.7659]], "relaxed_in": "r²SCAN+U (U = 1 eV on Np)", "before_relaxation": {"source": "a calculated one from the Alexandria database", "space_group": "R3", "cell": {"a": 7.896, "c": 21.651}, "sites": [["Na", "3a", 0, 0, 0], ["Na", "3a", 0, 0, 0.4967], ["Li", "3a", 0, 0, 0.1926], ["Np", "3a", 0, 0, 0.6869], ["I", "9b", 0.0326, 0.6917, 0.2647], ["I", "9b", 0.0391, 0.3427, 0.7684]]}}, "values": {"formation_energy_eV_per_atom": -1.429, "energy_above_hull_meV_per_atom": 24, "band_gap_eV": 2.61, "gap_is_direct": false, "least_direct_gap_eV": 2.63, "density_g_per_cm3": 4.53, "volume_Å3_per_atom": 38.51, "magnetic_order": "ferromagnetic", "kind_of_order_is_decided_in_this_method": false, "net_moment_μB_per_formula_unit": 4.0, "band_gap_with_spin_orbit_eV": 2.55, "dimensions_of_bonding": 3, "is_polar": true, "nearest_neighbours_Å": {"Li–I": 2.98, "Np–I": 3.12, "Na–I": 3.15}, "neighbours": {"Na1": "6 I (3 at 3.19 and 3 at 3.25 Å) [NaI₆ octahedron, angles 81 to 99°]", "Na2": "6 I (3 at 3.15 and 3 at 3.28 Å) [NaI₆ octahedron, angles 82 to 102°]", "Li": "6 I (3 at 2.98 and 3 at 3.18 Å) [LiI₆ octahedron, angles 84 to 97°]", "Np": "6 I (3 at 3.12 and 3 at 3.16 Å) [NpI₆ octahedron, angles 86 to 92°]", "I1": "1 Li at 2.98 Å, 1 Np at 3.16 Å and 2 Na at 3.19 and 3.28 Å", "I2": "1 Np at 3.12 Å, 2 Na at 3.15 and 3.25 Å and 1 Li at 3.18 Å"}, "lowest_mixture_of_other_formulas": [{"formula": "NaI", "space_group": "Fm-3m", "share_of_atoms": 0.4, "formation_energy_eV_per_atom": -1.484, "structure_is_from": "the Materials Project"}, {"formula": "NpI3", "space_group": "Cmcm", "share_of_atoms": 0.4, "formation_energy_eV_per_atom": -1.453, "structure_is_from": "the Materials Project"}, {"formula": "LiI", "space_group": "P6_3mc", "share_of_atoms": 0.2, "formation_energy_eV_per_atom": -1.39, "structure_is_from": "the Materials Project"}], "energy_above_that_mixture_meV_per_atom": 24}, "notes_on_the_results": {"notes": ["Through its 6 I, Na1 shares a face with 1 Li, edges with 3 Np, and corners with 6 Na (Na–I–Na 127 to 129°) and 3 Li. Through its 6 I, Na2 shares a face with 1 Np, edges with 3 Li, and corners with 6 Na (Na–I–Na 127 to 129°) and 3 Np. Through its 6 I, Li shares a face with 1 Na, edges with 3 Na, and corners with 3 Na and 6 Np. Through its 6 I, Np shares a face with 1 Na, edges with 3 Na, and corners with 3 Na and 6 Li.", "The competing phase LiI in space group P6_3mc has its ions in tetrahedra, and isn't the usual form, which is rock salt.", "The magnetic order is undecided, since the lowest states are too close to rank with confidence. The spins lie 7.9 Å or more apart and hardly couple, so they would be paramagnetic at all but the lowest temperatures.", "The gap depends on the order: in r²SCAN+U and on the same k-points, another state, with opposed spins and no net moment, has a gap that is 0.07 eV wider.", "Occupations of the f shells' natural orbitals, out of 1 for each spin, with U = 1 eV on Np: Np, majority 1.00 × 4, 0.04 × 2, 0.01 and minority 0.03 × 3, 0.01 × 3, 0.00. These 5f orbitals are found without spin–orbit coupling, which would mix them, so the real states are combinations of them.", "The electrons with a U may settle in several states, and this is the lowest that a search found in this cell.", "The band gap is indirect, from Γ to the zone-boundary point k = (0.5, 0, 0.5). Both edges of the gap belong to the majority spin. The least direct gap within one spin lies at Γ. Here k is in the reciprocal axes of the conventional cell."]}, "run_times": {"relaxation_and_ground_state": ["The learned potential PET-OMat, first guess at the structure, which DFT may not use (10 atoms): 11 s on 4 vCPUs (AMD EPYC).", "r²SCAN+U single point, 7 runs (spin-polarised): from 31 s (10 atoms, 32 k-points, light settings) to 1.9 min (10 atoms, 3×3×3 k-mesh) on 4 vCPUs (Intel Xeon), summing to 6.4 min.", "r²SCAN+U single point, 2 runs (20 atoms, 16 k-points, spin-polarised, light settings): 27 to 37 s each on 16 vCPUs (Intel Xeon).", "r²SCAN+U search for the lowest filling of the orbitals, 2 runs (10 atoms, 2×2×2 k-mesh, spin-polarised, light settings): 33 to 57 s each on 4 vCPUs (Intel Xeon).", "r²SCAN+U relaxation, 4 runs (spin-polarised): from 79 s (10 atoms, 3×3×3 k-mesh, 10 steps) to 7.8 min (20 atoms, 64 k-points, 2 steps) on 16 vCPUs, summing to 12 min.", "r²SCAN+U single point with band energies, 2 runs (10 atoms, 128 k-points, spin-polarised): 84 s (bands at 35 k-points) and 99 s (bands at 52 k-points) on 16 vCPUs (Intel Xeon).", "r²SCAN+U single point with band energies (10 atoms, 16 k-points, bands at 13 k-points, spin-polarised): 2.0 min on 4 vCPUs (Intel Xeon).", "r²SCAN+U+SOC single point with band energies (10 atoms, 16 k-points, bands at 13 k-points): 70 s on 16 vCPUs (Intel Xeon).", "Together these used 5.3 vCPU-hours."]}}